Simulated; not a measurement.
{"material": "amorphous Nb₀.₇Y₀.₃O₂.₂ on InGaAs₂", "family": "amorphous insulators on silicon, germanium and other cubic channels", "design": {"channel": "InGaAs2", "host": "Nb", "guest": "Y", "share": 0.3, "nitrogen": 0}, "what": "one periodic stack of amorphous Nb₀.₇Y₀.₃O₂.₂ and InGaAs₂(001), with two interfaces", "formula": "Ga24In24Nb28Y12As40O100", "method": "A stack is periodic, with two abrupt interfaces on InGaAs₂(001), and has no native oxide, interlayer, hydrogen or fixed charge. Both of the channel's faces end in Ga and In. The insulator has just enough extra anions to take the electrons of the faces' cut bonds. The channel is an unstrained, ordered cell of eight atoms, and not a random alloy. The insulator was melted and quenched between the faces by the learned potential PET-MAD, with every mass set to 25 u, under restraints that keep the channel whole, its back bonds free of anions, the anions apart and the film unpolarised. Then r²SCAN relaxed it for up to about eight steps at one k-point, with the channel's inner planes held, and lined up the two sides by the potentials at their atoms. The insulator's edges are medians over 6 cells of the glass alone, which PET-MAD quenched and r²SCAN relaxed. They are from PBE0 with 1/ε∞ of exact exchange, in one snapshot of PET-MAD's zero-point and 300 K vibrations. The channel's edges are HSE06's at r²SCAN's lattice, with the valence edge raised as spin–orbit coupling raises r²SCAN's. The code is our DFT code, but for the channel's lattice and spin–orbit shift and the glass's ε∞, which are VASP's.", "check_against_measurements": {"summary": "This method failed its check, against internal photoemission from one group on 12 channels and photoemission from seven groups on silicon. Between channels, a change in the insulator's conduction edge over the channel's valence edge was 0.68 eV off (root mean square), where 0.5 was allowed and predicting no change gives 0.70. A change of insulator was 0.69 eV off for electrons, against 0.64, and 0.87 for holes, against 0.92. Without silica, both were about twice as far off as predicting no change. Against internal photoemission, the conduction edges of insulators other than silica lay 0.5 eV too low on silicon, on average, and 0.5 eV too high on germanium. Barriers for holes were 0.7 eV too high on average, and Al₂O₃'s and HfO₂'s on silicon 0.9 to 2.3 eV too high. Nine of the alloy channels weren't compared, SiGe among them. The channel's gap, which the barrier for electrons subtracts, is unchecked, as are the density, the permittivity and the bonds.", "properties": {}}, "caveats": ["The potential feels no long-range field, and it sets where the ions near the interface end up, and so the interface's dipole. Melting eight pairs again in r²SCAN moved their mean barriers by up to 0.7 eV, and the standard errors leave that out.", "A stack has a gap if r²SCAN gives it over 0.3 eV at its one k-point. The others are averaged in, and the mean is unsound if they are the majority.", "By our own rule, a cell is partly crystallised if its cations' strongest Bragg peak is over half a perfect crystal's. Glassy ones have 0.15 to 0.4 of it, and some lie between.", "The hybrid's gaps of these glasses can miss those of real films by about 2 eV either way. Silica's is 9.9 eV against a measured 8.9 (Afanas'ev and Stesmans, 2000)."], "this_stack": {"electron_barrier_ev": 2.164, "hole_barrier_ev": 2.686, "r2scan_gap_at_one_k_point_ev": 1.358}, "mean_of_all_stacks": {"electron_barrier_ev": 1.833, "hole_barrier_ev": 3.016, "percent_with_a_gap": 100.0}, "partly_crystallised": false, "strongest_bragg_peak_of_the_cations": 0.206, "mean_atom_of_the_channel_faces": {"bonds_to_insulator_anions": 2.062, "bonds_to_insulator_cations": 0.062, "bonds_along_the_face": 0.0, "share_with_under_four_bonds": 0.062}, "largest_force_left_ev_angstrom": 0.096, "quench_ps": 13.8, "structure_from_learned_potential": {"lattice_angstrom": [[11.782, 0.0, 0.0], [0.0, 11.782, 0.0], [0.0, 0.0, 34.362]], "sites_fractional": [["Ga", 0.9962, 0.9884, 0.4245], ["In", 0.2854, 0.2502, 0.4281], ["Ga", 0.0344, 0.5119, 0.4081], ["In", 0.2865, 0.7834, 0.4368], ["Ga", 0.5186, 0.0111, 0.4277], ["In", 0.7128, 0.2329, 0.4387], ["Ga", 0.4785, 0.4877, 0.4279], ["In", 0.8098, 0.7737, 0.4391], ["As", 0.1285, 0.354, 0.3804], ["As", 0.3969, 0.122, 0.3814], ["As", 0.1229, 0.8661, 0.3862], ["As", 0.3882, 0.638, 0.3886], ["As", 0.6105, 0.3719, 0.3883], ["As", 0.8719, 0.1301, 0.3909], ["As", 0.634, 0.8652, 0.3933], ["As", 0.8889, 0.6338, 0.3841], ["Ga", 0.9912, 0.2421, 0.3428], ["In", 0.2479, 0.999, 0.3432], ["Ga", 0.0067, 0.7543, 0.341], ["In", 0.2549, 0.5058, 0.3428], ["Ga", 0.5033, 0.2537, 0.3413], ["In", 0.7489, 0.9999, 0.3453], ["Ga", 0.5093, 0.7538, 0.3448], ["In", 0.7466, 0.4979, 0.3441], ["As", 0.1151, 0.125, 0.3], ["As", 0.385, 0.375, 0.3], ["As", 0.1151, 0.625, 0.3], ["As", 0.385, 0.875, 0.3], ["As", 0.6151, 0.125, 0.3], ["As", 0.885, 0.375, 0.3], ["As", 0.6151, 0.625, 0.3], ["As", 0.885, 0.875, 0.3], ["Ga", 0.0, 0.0, 0.2571], ["In", 0.25, 0.25, 0.2571], ["Ga", 0.0, 0.5, 0.2571], ["In", 0.25, 0.75, 0.2571], ["Ga", 0.5, 0.0, 0.2571], ["In", 0.75, 0.25, 0.2571], ["Ga", 0.5, 0.5, 0.2571], ["In", 0.75, 0.75, 0.2571], ["As", 0.1151, 0.375, 0.2143], ["As", 0.385, 0.125, 0.2143], ["As", 0.1151, 0.875, 0.2143], ["As", 0.385, 0.625, 0.2143], ["As", 0.6151, 0.375, 0.2143], ["As", 0.885, 0.125, 0.2143], ["As", 0.6151, 0.875, 0.2143], ["As", 0.885, 0.625, 0.2143], ["Ga", 0.0, 0.25, 0.1714], ["In", 0.25, 0.0, 0.1714], ["Ga", 0.0, 0.75, 0.1714], ["In", 0.25, 0.5, 0.1714], ["Ga", 0.5, 0.25, 0.1714], ["In", 0.75, 0.0, 0.1714], ["Ga", 0.5, 0.75, 0.1714], ["In", 0.75, 0.5, 0.1714], ["As", 0.1151, 0.125, 0.1286], ["As", 0.385, 0.375, 0.1286], ["As", 0.1151, 0.625, 0.1286], ["As", 0.385, 0.875, 0.1286], ["As", 0.6151, 0.125, 0.1286], ["As", 0.885, 0.375, 0.1286], ["As", 0.6151, 0.625, 0.1286], ["As", 0.885, 0.875, 0.1286], ["Ga", 0.0009, 0.0, 0.0837], ["In", 0.2445, 0.2541, 0.0828], ["Ga", 0.9893, 0.5027, 0.0855], ["In", 0.2429, 0.7592, 0.0842], ["Ga", 0.4944, 0.0048, 0.088], ["In", 0.7508, 0.254, 0.0853], ["Ga", 0.4988, 0.5004, 0.0884], ["In", 0.7508, 0.755, 0.0829], ["As", 0.0939, 0.3767, 0.0418], ["As", 0.3874, 0.1227, 0.041], ["As", 0.1186, 0.8859, 0.0355], ["As", 0.3851, 0.6248, 0.0478], ["As", 0.6223, 0.3944, 0.0448], ["As", 0.8781, 0.121, 0.0429], ["As", 0.6064, 0.8888, 0.0454], ["As", 0.8899, 0.6304, 0.0376], ["Ga", 0.9683, 0.2522, 0.9984], ["In", 0.2849, 0.9816, 0.9908], ["Ga", 0.0355, 0.7317, 0.9926], ["In", 0.2258, 0.5244, 0.0096], ["Ga", 0.5375, 0.2342, 0.0096], ["In", 0.7274, 0.0159, 0.9991], ["Ga", 0.4864, 0.7645, 0.0068], ["In", 0.7113, 0.5555, 0.9965], ["O", 0.2822, 0.3994, 0.9727], ["Nb", 0.2997, 0.994, 0.4968], ["O", 0.1182, 0.5623, 0.45], ["Nb", 0.8809, 0.6211, 0.5732], ["O", 0.1131, 0.2517, 0.5464], ["Nb", 0.8404, 0.8333, 0.9366], ["O", 0.1482, 0.7337, 0.5578], ["Y", 0.0416, 0.8643, 0.5246], ["O", 0.1748, 0.2825, 0.8151], ["O", 0.7202, 0.7469, 0.9091], ["O", 0.3244, 0.315, 0.675], ["Nb", 0.4117, 0.7135, 0.6167], ["Y", 0.7816, 0.5173, 0.7087], ["O", 0.61, 0.5658, 0.5409], ["Nb", 0.8586, 0.0481, 0.597], ["Y", 0.6812, 0.3153, 0.9334], ["Nb", 0.9454, 0.6693, 0.7934], ["O", 0.5482, 0.1837, 0.6931], ["O", 0.0276, 0.194, 0.952], ["Y", 0.6637, 0.8036, 0.6412], ["O", 0.1145, 0.198, 0.6522], ["O", 0.6865, 0.1466, 0.7578], ["O", 0.3248, 0.8428, 0.6118], ["O", 0.1436, 0.0343, 0.518], ["Nb", 0.2566, 0.1796, 0.676], ["Y", 0.0841, 0.0388, 0.9092], ["O", 0.6002, 0.373, 0.8108], ["Y", 0.3859, 0.0076, 0.6039], ["Nb", 0.5165, 0.0367, 0.6893], ["O", 0.0578, 0.3972, 0.6783], ["O", 0.781, 0.3614, 0.7578], ["O", 0.9548, 0.7257, 0.947], ["Nb", 0.7041, 0.5119, 0.4997], ["O", 0.3914, 0.9397, 0.4517], ["O", 0.6008, 0.4583, 0.7124], ["O", 0.841, 0.0116, 0.768], ["O", 0.3761, 0.5633, 0.708], ["O", 0.1841, 0.4957, 0.5318], ["O", 0.3621, 0.6259, 0.5644], ["O", 0.2243, 0.0672, 0.866], ["Nb", 0.2765, 0.7331, 0.9303], ["O", 0.1951, 0.8606, 0.9228], ["Nb", 0.2519, 0.295, 0.7667], ["O", 0.6965, 0.9621, 0.9395], ["O", 0.4959, 0.7665, 0.5053], ["O", 0.4796, 0.745, 0.6672], ["O", 0.3358, 0.601, 0.4845], ["O", 0.0047, 0.1938, 0.7703], ["Nb", 0.6232, 0.0259, 0.8967], ["Nb", 0.9626, 0.3202, 0.9165], ["O", 0.0697, 0.606, 0.8151], ["O", 0.2935, 0.1476, 0.4802], ["O", 0.6033, 0.1091, 0.4553], ["O", 0.6628, 0.5081, 0.9405], ["Nb", 0.4652, 0.3466, 0.8412], ["O", 0.7627, 0.9361, 0.6137], ["O", 0.7923, 0.6792, 0.6106], ["O", 0.4402, 0.7449, 0.9144], ["Nb", 0.6707, 0.9678, 0.7538], ["O", 0.2261, 0.6328, 0.8932], ["O", 0.9871, 0.3149, 0.6032], ["O", 0.5276, 0.3708, 0.8902], ["O", 0.2274, 0.1727, 0.7304], ["O", 0.1634, 0.3271, 0.4733], ["O", 0.3512, 0.409, 0.4471], ["O", 0.9333, 0.8867, 0.4619], ["O", 0.2097, 0.4123, 0.6073], ["Y", 0.2334, 0.4802, 0.6764], ["O", 0.9124, 0.6081, 0.746], ["O", 0.4284, 0.1928, 0.8478], ["O", 0.4083, 0.3024, 0.7742], ["O", 0.5945, 0.6882, 0.9776], ["O", 0.9725, 0.9741, 0.5693], ["Nb", 0.566, 0.6399, 0.919], ["O", 0.8786, 0.813, 0.8305], ["O", 0.355, 0.0483, 0.6723], ["O", 0.5136, 0.9996, 0.7457], ["Nb", 0.1034, 0.177, 0.4919], ["O", 0.2126, 0.852, 0.4864], ["O", 0.2089, 0.4194, 0.742], ["O", 0.677, 0.8358, 0.7806], ["O", 0.4741, 0.5458, 0.6356], ["O", 0.0165, 0.8212, 0.7737], ["Nb", 0.5159, 0.581, 0.6849], ["O", 0.0122, 0.1997, 0.88], ["Nb", 0.3363, 0.1293, 0.893], ["Nb", 0.4684, 0.6307, 0.5203], ["Nb", 0.0125, 0.2359, 0.8242], ["Nb", 0.9456, 0.3013, 0.6603], ["O", 0.2564, 0.083, 0.9413], ["Nb", 0.1534, 0.272, 0.5984], ["Y", 0.7003, 0.7539, 0.8424], ["O", 0.55, 0.5299, 0.4739], ["O", 0.3412, 0.4435, 0.839], ["Y", 0.5798, 0.3063, 0.7474], ["O", 0.9525, 0.2114, 0.4935], ["O", 0.9262, 0.9409, 0.9109], ["O", 0.66, 0.175, 0.983], ["O", 0.8152, 0.6011, 0.8193], ["O", 0.0961, 0.0976, 0.4439], ["O", 0.676, 0.1697, 0.8926], ["O", 0.9876, 0.3905, 0.8314], ["Nb", 0.9416, 0.9327, 0.8017], ["O", 0.5412, 0.9818, 0.6385], ["O", 0.3838, 0.9928, 0.5402], ["Y", 0.1619, 0.4913, 0.8554], ["O", 0.6725, 0.9434, 0.7003], ["O", 0.8257, 0.4881, 0.543], ["O", 0.4972, 0.3023, 0.9619], ["O", 0.0675, 0.429, 0.9087], ["O", 0.3645, 0.826, 0.9803], ["O", 0.9113, 0.7314, 0.5384], ["O", 0.1766, 0.665, 0.9749], ["Y", 0.7871, 0.4101, 0.828], ["Nb", 0.8412, 0.208, 0.7577], ["O", 0.8871, 0.2188, 0.7065], ["O", 0.4302, 0.5418, 0.9331], ["O", 0.87, 0.3382, 0.965], ["O", 0.8355, 0.8722, 0.9884], ["O", 0.8294, 0.4042, 0.6615], ["O", 0.0207, 0.035, 0.8303], ["O", 0.8462, 0.2294, 0.8169], ["O", 0.7368, 0.3613, 0.4835], ["O", 0.4635, 0.0323, 0.9053], ["O", 0.3045, 0.2915, 0.9017], ["O", 0.8016, 0.1624, 0.5637], ["O", 0.243, 0.6255, 0.63], ["O", 0.9043, 0.1376, 0.638], ["O", 0.0231, 0.5708, 0.5923], ["Nb", 0.1832, 0.6004, 0.5797], ["Y", 0.8963, 0.3016, 0.5455], ["O", 0.5425, 0.7567, 0.5931], ["Nb", 0.2238, 0.4835, 0.4804], ["O", 0.5908, 0.6189, 0.8668], ["O", 0.6587, 0.9373, 0.8548], ["O", 0.7714, 0.6283, 0.4734], ["Nb", 0.39, 0.3887, 0.9356], ["O", 0.6757, 0.6531, 0.6853], ["O", 0.8248, 0.36, 0.8904], ["O", 0.2785, 0.1675, 0.6085]]}, "structure_after_r2scan": {"lattice_angstrom": [[11.782, 0.0, 0.0], [0.0, 11.782, 0.0], [0.0, 0.0, 34.362]], "sites_fractional": [["Ga", 0.9932, 0.9881, 0.4257], ["In", 0.2805, 0.2452, 0.4281], ["Ga", 0.0333, 0.5099, 0.409], ["In", 0.2843, 0.7794, 0.4358], ["Ga", 0.5164, 0.0066, 0.4271], ["In", 0.7076, 0.2295, 0.439], ["Ga", 0.4741, 0.4847, 0.4283], ["In", 0.8086, 0.7699, 0.4399], ["As", 0.1255, 0.351, 0.381], ["As", 0.3967, 0.1205, 0.3815], ["As", 0.1219, 0.8665, 0.3869], ["As", 0.3869, 0.6357, 0.3886], ["As", 0.6093, 0.3711, 0.3887], ["As", 0.8701, 0.1296, 0.3913], ["As", 0.6336, 0.8606, 0.3934], ["As", 0.8903, 0.6342, 0.3843], ["Ga", 0.9897, 0.2407, 0.3426], ["In", 0.2474, 0.9984, 0.3433], ["Ga", 0.0075, 0.7551, 0.3411], ["In", 0.253, 0.5036, 0.3433], ["Ga", 0.5027, 0.2524, 0.3415], ["In", 0.7474, 0.998, 0.3457], ["Ga", 0.5085, 0.7527, 0.3448], ["In", 0.7472, 0.498, 0.3447], ["As", 0.1151, 0.125, 0.3], ["As", 0.385, 0.375, 0.3], ["As", 0.1151, 0.625, 0.3], ["As", 0.385, 0.875, 0.3], ["As", 0.6151, 0.125, 0.3], ["As", 0.885, 0.375, 0.3], ["As", 0.6151, 0.625, 0.3], ["As", 0.885, 0.875, 0.3], ["Ga", 0.0, 0.0, 0.2571], ["In", 0.25, 0.25, 0.2571], ["Ga", 0.0, 0.5, 0.2571], ["In", 0.25, 0.75, 0.2571], ["Ga", 0.5, 0.0, 0.2571], ["In", 0.75, 0.25, 0.2571], ["Ga", 0.5, 0.5, 0.2571], ["In", 0.75, 0.75, 0.2571], ["As", 0.1151, 0.375, 0.2143], ["As", 0.385, 0.125, 0.2143], ["As", 0.1151, 0.875, 0.2143], ["As", 0.385, 0.625, 0.2143], ["As", 0.6151, 0.375, 0.2143], ["As", 0.885, 0.125, 0.2143], ["As", 0.6151, 0.875, 0.2143], ["As", 0.885, 0.625, 0.2143], ["Ga", 0.0, 0.25, 0.1714], ["In", 0.25, 0.0, 0.1714], ["Ga", 0.0, 0.75, 0.1714], ["In", 0.25, 0.5, 0.1714], ["Ga", 0.5, 0.25, 0.1714], ["In", 0.75, 0.0, 0.1714], ["Ga", 0.5, 0.75, 0.1714], ["In", 0.75, 0.5, 0.1714], ["As", 0.1151, 0.125, 0.1286], ["As", 0.385, 0.375, 0.1286], ["As", 0.1151, 0.625, 0.1286], ["As", 0.385, 0.875, 0.1286], ["As", 0.6151, 0.125, 0.1286], ["As", 0.885, 0.375, 0.1286], ["As", 0.6151, 0.625, 0.1286], ["As", 0.885, 0.875, 0.1286], ["Ga", 0.0025, 0.9975, 0.0832], ["In", 0.245, 0.2529, 0.0826], ["Ga", 0.9915, 0.4992, 0.0848], ["In", 0.2451, 0.7563, 0.084], ["Ga", 0.4952, 0.0032, 0.0875], ["In", 0.7533, 0.2518, 0.0853], ["Ga", 0.4999, 0.499, 0.088], ["In", 0.7527, 0.7526, 0.0827], ["As", 0.0914, 0.3684, 0.0406], ["As", 0.3872, 0.1204, 0.0407], ["As", 0.1187, 0.8804, 0.0349], ["As", 0.3836, 0.6191, 0.0468], ["As", 0.6237, 0.3907, 0.0447], ["As", 0.8764, 0.1148, 0.0426], ["As", 0.6041, 0.8818, 0.0453], ["As", 0.889, 0.6252, 0.0376], ["Ga", 0.9658, 0.2409, 0.9961], ["In", 0.2874, 0.9746, 0.9914], ["Ga", 0.0356, 0.7228, 0.9928], ["In", 0.225, 0.5155, 0.0088], ["Ga", 0.5398, 0.2297, 0.01], ["In", 0.725, 0.0077, 0.9987], ["Ga", 0.4861, 0.7566, 0.0055], ["In", 0.7125, 0.5476, 0.9959], ["O", 0.2788, 0.3947, 0.97], ["Nb", 0.3018, 0.9854, 0.4966], ["O", 0.1187, 0.5603, 0.4503], ["Nb", 0.882, 0.6136, 0.5737], ["O", 0.1743, 0.236, 0.5457], ["Nb", 0.8386, 0.8226, 0.9373], ["O", 0.1468, 0.7271, 0.5588], ["Y", 0.0415, 0.8566, 0.5233], ["O", 0.1754, 0.2551, 0.8117], ["O", 0.7205, 0.7354, 0.9089], ["O", 0.3271, 0.3021, 0.6758], ["Nb", 0.4105, 0.7012, 0.618], ["Y", 0.7832, 0.4956, 0.7049], ["O", 0.61, 0.5614, 0.5408], ["Nb", 0.8542, 0.0348, 0.5964], ["Y", 0.6804, 0.305, 0.932], ["Nb", 0.9441, 0.6499, 0.7917], ["O", 0.5496, 0.1656, 0.6924], ["O", 0.0244, 0.1793, 0.9503], ["Y", 0.6645, 0.7877, 0.6418], ["O", 0.1156, 0.1911, 0.6518], ["O", 0.6907, 0.1284, 0.7549], ["O", 0.3262, 0.8324, 0.6131], ["O", 0.1475, 0.0235, 0.5184], ["Nb", 0.2604, 0.1659, 0.6736], ["Y", 0.0834, 0.0246, 0.9094], ["O", 0.601, 0.3529, 0.8103], ["Y", 0.3914, 0.9952, 0.6036], ["Nb", 0.5164, 0.0191, 0.6891], ["O", 0.0541, 0.3931, 0.6731], ["O", 0.7807, 0.3441, 0.7562], ["O", 0.9502, 0.7125, 0.9483], ["Nb", 0.7015, 0.5064, 0.4996], ["O", 0.3917, 0.9305, 0.4509], ["O", 0.6024, 0.4377, 0.7101], ["O", 0.8434, 0.9929, 0.7658], ["O", 0.379, 0.548, 0.7095], ["O", 0.1826, 0.491, 0.532], ["O", 0.3601, 0.6178, 0.565], ["O", 0.2212, 0.0566, 0.8656], ["Nb", 0.2766, 0.7221, 0.9297], ["O", 0.1945, 0.8465, 0.92], ["Nb", 0.2546, 0.2754, 0.764], ["O", 0.6923, 0.9484, 0.9397], ["O", 0.4937, 0.7605, 0.506], ["O", 0.4801, 0.729, 0.6682], ["O", 0.3378, 0.5916, 0.4849], ["O", 0.0051, 0.1678, 0.7682], ["Nb", 0.6202, 0.0107, 0.8962], ["Nb", 0.9608, 0.3037, 0.9131], ["O", 0.0668, 0.5858, 0.8143], ["O", 0.2947, 0.1365, 0.4782], ["O", 0.6025, 0.1027, 0.4551], ["O", 0.6648, 0.4981, 0.94], ["Nb", 0.4645, 0.3283, 0.8401], ["O", 0.7694, 0.9194, 0.6161], ["O", 0.7944, 0.6683, 0.6119], ["O", 0.4413, 0.7332, 0.9145], ["Nb", 0.6734, 0.949, 0.7524], ["O", 0.2297, 0.6164, 0.8936], ["O", 0.9954, 0.2953, 0.5961], ["O", 0.5263, 0.358, 0.8892], ["O", 0.2292, 0.1534, 0.7287], ["O", 0.1634, 0.322, 0.4734], ["O", 0.3501, 0.4023, 0.4472], ["O", 0.9324, 0.8828, 0.4623], ["O", 0.2159, 0.4045, 0.6081], ["Y", 0.2355, 0.4686, 0.676], ["O", 0.9081, 0.5845, 0.7452], ["O", 0.4303, 0.1745, 0.8472], ["O", 0.4106, 0.284, 0.7729], ["O", 0.5972, 0.6806, 0.9776], ["O", 0.9678, 0.9691, 0.5665], ["Nb", 0.5689, 0.6311, 0.9184], ["O", 0.881, 0.7947, 0.8287], ["O", 0.3577, 0.0305, 0.673], ["O", 0.5162, 0.9818, 0.7451], ["Nb", 0.11, 0.1727, 0.4958], ["O", 0.2125, 0.8437, 0.486], ["O", 0.2063, 0.3998, 0.7402], ["O", 0.6809, 0.8182, 0.7799], ["O", 0.4686, 0.5303, 0.6359], ["O", 0.0158, 0.799, 0.7712], ["Nb", 0.5159, 0.5631, 0.6849], ["O", 0.0072, 0.1785, 0.8784], ["Nb", 0.3351, 0.1159, 0.8925], ["Nb", 0.4666, 0.6249, 0.521], ["Nb", 0.0159, 0.2118, 0.8221], ["Nb", 0.9481, 0.2891, 0.6561], ["O", 0.2556, 0.0698, 0.941], ["Nb", 0.1614, 0.2641, 0.5975], ["Y", 0.7021, 0.7392, 0.8416], ["O", 0.5504, 0.5225, 0.474], ["O", 0.339, 0.4234, 0.8369], ["Y", 0.5825, 0.2883, 0.7464], ["O", 0.9643, 0.2119, 0.507], ["O", 0.9246, 0.9269, 0.9108], ["O", 0.6593, 0.1676, 0.9826], ["O", 0.8147, 0.5837, 0.8188], ["O", 0.085, 0.0996, 0.4474], ["O", 0.6723, 0.1547, 0.8927], ["O", 0.992, 0.3663, 0.8313], ["Nb", 0.9441, 0.9126, 0.7992], ["O", 0.5448, 0.9634, 0.6384], ["O", 0.3865, 0.9859, 0.54], ["Y", 0.1632, 0.4778, 0.855], ["O", 0.6751, 0.9218, 0.6995], ["O", 0.8196, 0.4851, 0.5441], ["O", 0.4968, 0.2979, 0.9628], ["O", 0.0676, 0.4116, 0.9072], ["O", 0.3642, 0.8191, 0.9792], ["O", 0.9117, 0.7238, 0.5387], ["O", 0.177, 0.6581, 0.9747], ["Y", 0.7888, 0.3915, 0.8253], ["Nb", 0.8448, 0.1902, 0.7552], ["O", 0.8935, 0.2162, 0.7045], ["O", 0.4358, 0.5309, 0.9333], ["O", 0.8695, 0.3248, 0.9621], ["O", 0.8365, 0.8666, 0.9888], ["O", 0.8275, 0.3872, 0.6542], ["O", 0.0216, 0.0154, 0.828], ["O", 0.8482, 0.2122, 0.8137], ["O", 0.7367, 0.3497, 0.4879], ["O", 0.4612, 0.0175, 0.9055], ["O", 0.3076, 0.2774, 0.9009], ["O", 0.7771, 0.1429, 0.5657], ["O", 0.2435, 0.6174, 0.6304], ["O", 0.9052, 0.1273, 0.636], ["O", 0.0235, 0.5622, 0.5929], ["Nb", 0.1827, 0.5933, 0.5798], ["Y", 0.8556, 0.2931, 0.5476], ["O", 0.5411, 0.7424, 0.5934], ["Nb", 0.2225, 0.478, 0.4805], ["O", 0.59, 0.6084, 0.8663], ["O", 0.6573, 0.9219, 0.8545], ["O", 0.7724, 0.6196, 0.4729], ["Nb", 0.3912, 0.3798, 0.9347], ["O", 0.6754, 0.6339, 0.6853], ["O", 0.8215, 0.3444, 0.888], ["O", 0.286, 0.154, 0.6127]]}, "definitions": "The barrier for holes is the channel's valence edge less the insulator's, and that for electrons is the insulator's conduction edge less the channel's. By our own rule, the glass's valence edge passes over one filled level for every 20 anions, which in oxides usually puts it 0.2 to 0.7 eV under the highest, and with nitrogen can put it further. Its conduction edge passes over up to as many empty levels that are spread over fewer than ten atoms.", "run_times": ["r²SCAN and HSE06 on the channel's crystal in our DFT code (8 atoms): 279 s on 16 vCPUs (AMD EPYC).", "melt, quench and vibrations of the glass with PET-MAD, 6 runs (96 atoms): 1,272 to 2,808 s each on 4 vCPUs (AMD EPYC, Intel Xeon).", "r²SCAN relaxation of the glass in our DFT code, 6 runs (96 atoms): 210 to 932 s each on 16 vCPUs (AMD EPYC, Intel Xeon).", "levels of the glass in our DFT code, once with HSE06 and twice with dielectric-dependent PBE0, 6 runs (96 atoms): 235 to 480 s each on 16 vCPUs (AMD EPYC, Intel Xeon).", "melt and quench of the insulator on the channel with PET-MAD, 10 runs (228 atoms): 1,077 to 1,398 s each on 16 vCPUs (AMD EPYC).", "r²SCAN relaxation of the stack in our DFT code, 10 runs (228 atoms): 304 to 681 s each on 16 vCPUs (AMD EPYC, Intel Xeon)."]}